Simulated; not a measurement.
{"formula": "Ca2Ag", "space_group": "C2/m", "property": "electric field gradients and quadrupole couplings", "method": {"name": "r²SCAN", "program": "dft", "known_error": "In our tests on 74 crystals, 83 quadrupole couplings of various elements lay typically 10% from the measured ones, and within 25% four times in five, though small ones can be far off."}, "notes": ["The gradients are for atoms at rest. Vzz is the tensor's principal value of largest size. A coupling is the size of eQVzz/h, for the isotope's tabulated quadrupole moment Q (Stone, IAEA, INDC(NDS)-0833, 2021). A site's number counts its element's sites in the structure's order."], "caution": "Some of these results are doubtful; see the notes after them.", "structure": {"cell": {"a": 12.959, "b": 4.113, "c": 8.818, "beta": 125.15}, "sites": [["Ca", "4i", 0.084, 0, 0.3746], ["Ca", "4i", 0.3292, 0, 0.921], ["Ag", "4i", 0.3788, 0, 0.3256]], "relaxed_in": "r²SCAN", "starting_structure": "a calculated one from the Alexandria database"}, "values": {"sites": {"Ca1": {"Vzz_1e21_V_per_m2": 0.74, "asymmetry": 0.69, "Vzz_axis": "at 47° to its shortest bond (to Ag)", "isotope": "43Ca", "quadrupole_coupling_size_MHz": 0.728, "highest_NQR_line_MHz": 0.148}, "Ca2": {"Vzz_1e21_V_per_m2": 0.93, "asymmetry": 0.56, "Vzz_axis": "at 77° to its shortest bond (to Ag)", "isotope": "43Ca", "quadrupole_coupling_size_MHz": 0.914, "highest_NQR_line_MHz": 0.189}, "Ag": {"Vzz_1e21_V_per_m2": 4.27, "asymmetry": 0.52}}}, "ground_state": {"method": "r²SCAN", "program": "dft", "energy_above_hull_meV_per_atom": 18, "magnetic_order": "none"}, "notes_on_the_results": {"notes": ["At Ag, a coarser mesh of k-points may change the gradient by up to a quarter, or by 0.04 × 10²¹ V/m² where it is small.", "The remaining notes are on the crystal's structure and ground state.", "Another structure of this formula, one from Alexandria in space group Pnma, lies 7 meV per atom below the crystal."]}, "run_times": {"this_property": ["r²SCAN single point with electric field gradients, 2 runs (6 atoms): 20 s (1,080 k-points) and 28 s (2,304 k-points) on 16 vCPUs (Intel Xeon)."]}}